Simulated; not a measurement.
{"formula": "W5Si3", "space_group": "I4/mcm", "property": "dilute substitutional solute", "of": {"solute": "Ga"}, "method": {"name": "r²SCAN supercell, relaxed in a fixed cell and corrected for its strain", "program": "dft", "known_error": "In pure non-magnetic metals, plain r²SCAN missed 22 measured heats of solution by 0.13 eV on average and up to 0.5, 32 changes of volume by 0.6 Å³ and up to 3.8, with transition metals' the worst, and 18 bindings with a vacancy by 0.07 eV and up to 0.2, and all three heats at saturation were 0.3 to 0.7 eV too high; no compound was checked."}, "notes": ["One atom of Ga took the place of one of Si or W in a supercell of 48 atoms that repeats every 9.6 Å, and the atoms were relaxed in the fixed cell. Each of four unlike sites was calculated.", "No site between the atoms was calculated. Each relaxation kept its starting symmetry, so a lower form with less would have been missed. Zero-point motion and the entropy of vibrations are left out.", "An element's sites are numbered in the order in which the structure lists them.", "The values leave out spin–orbit coupling."], "structure": {"cell": {"a": 9.618, "c": 4.941}, "sites": [["W", "4b", 0, 0.5, 0.25], ["W", "16k", 0.0755, 0.2236, 0], ["Si", "4a", 0, 0, 0.25], ["Si", "8h", 0.1678, 0.6678, 0]], "relaxed_in": "r²SCAN", "starting_structure": "a calculated one from the Materials Project"}, "values": {"replaces": "Si", "site": ["Si", "8h", 0.1678, 0.6678, 0], "heat_of_solution_from_its_element_eV": 0.15, "chemical_potential_of_the_replaced_atom_for_that_heat_from_its_element_eV": -0.47, "heat_of_solution_at_saturation_eV": 0.27, "change_of_volume_Å3_per_solute_atom": 2.1}, "ground_state": {"method": "r²SCAN", "program": "dft", "energy_above_hull_meV_per_atom": 20, "magnetic_order": "none"}, "notes_on_the_results": {"notes": ["Its heat of solution on Si2 is 0.15 eV, counted from α-Ga (space group Cmce). That is for the growth of the host that favours the solute most, with a chemical potential, counted from the element at 0 K, of −0.47 eV for Si, in equilibrium with solid W₂Si from OQMD. It would be 0.22 eV on Si1, 1.19 eV on W1 and 1.34 eV on W2, in the growth that favours each. At saturation the heat on Si2 is 0.27 eV, with chemical potentials, counted from the elements at 0 K, of −0.11 eV for Ga and −0.47 eV for Si, in equilibrium with solid W₂Si from OQMD and solid WGa₄ (structure by analogy). That heat depends on how stable solid W₂Si and solid WGa₄ really are, for which only a predicted structure was used. The higher that is, the less dissolves. The host lies 20 meV per atom above its competing phases, which set the chemical potentials. Its own atoms' are on average that much higher, and one element's may be several times that, which would shift the heats.", "Relaxing moves the nearest atoms: 10 W by 0.03 Å outwards on average. By the cell's stress and the host's bulk modulus, each atom of Ga would swell the crystal by 2.1 Å³, or 15% of a mean atom's volume. No moment was put on the solute."]}, "run_times": {"this_property": ["Choice of a supercell: 3 s on 16 vCPUs (AMD EPYC).", "r²SCAN single point, 11 runs: from 28 s (48 atoms, 3×3×3 k-mesh, spin-polarised) to 2.5 min (48 atoms, 200 k-points) on 16 vCPUs (AMD EPYC), summing to 13 min.", "r²SCAN relaxation in a fixed cell, 8 runs (48 atoms, 3×3×3 k-mesh): from 21 s to 41 s (both of those: 4 steps) on 16 vCPUs (AMD EPYC), summing to 3.9 min.", "Together these used 4.5 vCPU-hours.", "Its runs, timed or not, include those on the perfect crystal, but not any shared ones behind its elements' energies and its competing phases."]}}